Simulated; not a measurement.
{"formula": "CsKCo2Br6", "space_group": "C2/c", "property": "magnetic ordering temperature, exchange couplings and magnons", "method": {"name": "r²SCAN+U+rVV10 (U = 2.3 eV on Co) fit to collinear orders' energies, with a classical Monte Carlo", "program": "The DFT code and UppASD 6.0.2", "known_error": "On oxides and fluorides with a U it was mostly too low, and came within a quarter of the measured ordering temperature for 7 of 9 in our first test but only 1 of 11 in a second, where it gave 0.1 to 2 times the measured one, and it was far too high for a ferromagnetic iodide."}, "notes": ["These values belong to the calculated collinear order, which may well not be the real one, and another order would have others.", "The couplings are from the energies of collinear orders, with the relaxed crystal held. 22 runs were made, in cells of up to 40 atoms. The k-meshes have 6 to 12 points.", "The magnons are from linear spin-wave theory without anisotropy.", "The Curie–Weiss temperature is much rougher than an ordering temperature, and can have the wrong sign where couplings compete.", "A coupling's neighbours are the number of such pairs that an atom of its first site has, on average.", "With the same couplings, quantum spins S would have mean-field and Curie–Weiss temperatures (S + 1)/S times as large as these classical ones.", "With a U the couplings and magnons may still be too strong. Classical spins order too low, which can hide that in the temperature.", "The remaining notes are on the crystal's structure and ground state.", "In our tests on five chlorides and bromides, the gap in r²SCAN with a U was up to 1.5 eV too narrow.", "r²SCAN+U+rVV10 can choose the wrong magnetic order, or give one to a crystal that really has none."], "caution": "Some of these results are doubtful; see the notes after them.", "structure": {"cell": {"a": 14.476, "b": 13.255, "c": 7.557, "beta": 105.54}, "sites": [["Cs", "4e", 0, 0.1897, 0.25], ["K", "4e", 0, 0.6155, 0.25], ["Co", "8f", 0.2145, 0.0839, 0.7524], ["Br", "8f", 0.1157, 0.4244, 0.168], ["Br", "8f", 0.1378, 0.0316, -0.004], ["Br", "8f", 0.1696, 0.2545, 0.6797]], "relaxed_in": "r²SCAN+U+rVV10 (U = 2.3 eV on Co)", "starting_structure": "a calculated one from the Alexandria database"}, "values": {"neel_temperature_K": null, "mean_field_temperature_K": 45, "curie_weiss_temperature_K": -48, "model_keeps_the_order": true, "magnon_bandwidth_meV": 7.8, "fastest_magnon_speed_km_per_s": 3.7, "slowest_magnon_speed_km_per_s": 0.07, "mean_spins_with_what_they_induce_μB": {"Co": 3.0}, "chief_couplings": [{"pair": "Co–Co", "distance_Å": 4.38, "neighbours": 2, "spins": "opposed", "J_meV": -5.84}, {"pair": "Co–Co", "distance_Å": 6.09, "neighbours": 1, "spins": "parallel", "J_meV": 0.03}, {"pair": "Co–Co", "distance_Å": 6.2, "neighbours": 1, "spins": "opposed", "J_meV": -0.03}, {"pair": "Co–Co", "distance_Å": 6.71, "neighbours": 2, "spins": "opposed", "J_meV": 0.04}, {"pair": "Co–Co", "distance_Å": 6.73, "neighbours": 1, "spins": "parallel", "J_meV": 0.02}, {"pair": "Co–Co", "distance_Å": 7.56, "neighbours": 2, "spins": "parallel", "J_meV": -0.11}, {"pair": "Co–Co", "distance_Å": 8.28, "neighbours": 1, "spins": "opposed", "J_meV": -0.27}, {"pair": "Co–Co", "distance_Å": 8.36, "neighbours": 1, "spins": "parallel", "J_meV": -0.05}, {"pair": "Co–Co", "distance_Å": 8.42, "neighbours": 1, "spins": "parallel", "J_meV": -0.21}, {"pair": "Co–Co", "distance_Å": 8.42, "neighbours": 1, "spins": "opposed", "J_meV": -0.04}, {"pair": "Co–Co", "distance_Å": 8.45, "neighbours": 2, "spins": "opposed", "J_meV": -0.03}]}, "ground_state": {"method": "r²SCAN+U+rVV10", "program": "dft", "energy_above_hull_meV_per_atom": 57, "magnetic_order": "antiferromagnetic"}, "notes_on_the_results": {"notes": ["They are fitted to E = −Σ J e·e over pairs of unit vectors, so a positive J favours parallel spins. There are 12 couplings, out to 8.4 Å, which take in those of longer bonds. Of the couplings, 1 is too small to tell from none, and taken as none. The fit misses the energies by 0.01 meV per spin, where those energies span 12 meV per spin.", "All of one atom's couplings add up to: Co +11.6 meV. In such a sum each counts as positive where it favours this order. In the model, parallel spins lie 12 meV per spin above this order, with the structure held.", "In the model this order is stable against every small turn, so no spiral, canting or other order lies lower.", "In a classical Monte Carlo (UppASD) it orders at 4.6 K, against 45 K in mean field. Its couplings of over a twentieth of the strongest join the spins only into chains. The Monte Carlo's figure then rests on what little holds the order together, and on the shape of the sample that was simulated, so it isn't given as a value. Whether and where the real crystal orders would also depend on quantum fluctuations and on the anisotropy, which is left out."]}, "run_times": {"this_property": ["r²SCAN+U+rVV10 single point, 22 runs (spin-polarised): from 10 s (40 atoms, 6 k-points) to 81 s (40 atoms, 8 k-points) on 16 vCPUs, summing to 12 min.", "UppASD, classical Heisenberg Monte Carlo temperature scan with the model's ground state and spin waves (4 spins and 30 couplings per cell, supercells of some thousands of spins): 20 s on 16 vCPUs (AMD EPYC).", "Together these used 3.3 vCPU-hours."]}}